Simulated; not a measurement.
{"formula": "CaIrF6", "space_group": "R-3", "property": "band gap", "method": {"name": "HSE06, without phonons or spin–orbit coupling", "program": "The DFT code (and the DFT code for the ground state's spin–orbit coupling)", "known_error": "In our one test on a magnet of a 4d or 5d metal HSE06's gap was about 2 eV wider than the measured one, and in 44 magnetic insulators of 3d metals it missed by 0.7 eV on average."}, "notes": ["The least direct gap is taken within one spin.", "Spin–orbit coupling, which is left out, may change this gap.", "An atomic sphere holds only a third to three quarters of a 4d or 5d ion's spin.", "Coordinates of k are in the reciprocal axes of the conventional cell.", "The remaining notes are on the crystal's structure and ground state.", "The magnetic orders were compared without spin–orbit coupling, which is strong on Ir, and can change which is lowest.", "r²SCAN can choose the wrong magnetic order, or give one to a crystal that really has none."], "caution": "The crystal's structure or ground state is in some doubt; see the notes after the results.", "structure": {"cell": {"a": 5.291, "c": 14.807}, "sites": [["Ca", "3a", 0, 0, 0], ["Ir", "3b", 0, 0, 0.5], ["F", "18f", -0.042, 0.3238, 0.9107]], "relaxed_in": "r²SCAN", "starting_structure": "a calculated one from the Open Quantum Materials Database"}, "values": {"band_gap_eV": 2.1, "gap_type": "indirect", "valence_top_at": "zone-boundary point k = (0, 0, 1.5)", "conduction_bottom_at": "Γ", "least_direct_gap_eV": 2.2, "least_direct_gap_at": "zone-boundary point k = (0.5, 0, 0.5)", "band_gap_with_spin_orbit_eV": null, "sizes_of_the_largest_moments_within_atomic_spheres_μB": {"Ir": 0.55}}, "ground_state": {"method": "r²SCAN", "program": "The DFT code, and the DFT code for spin–orbit coupling, in r²SCAN's locally collinear form", "energy_above_hull_meV_per_atom": 0, "band_gap_eV": 0.47, "band_gap_with_spin_orbit_eV": 0.7, "magnetic_order": "ferromagnetic", "kind_of_order_is_decided_in_this_method": false}, "notes_on_the_results": {"notes": ["Both edges belong to the minority spin.", "HSE06 with spin–orbit coupling isn't set up here for magnets. The change that the coupling makes in r²SCAN would leave a gap of 2.33 eV, but what it does to this partly filled shell there needn't hold in HSE06.", "The remaining notes are on the crystal's structure and ground state.", "The magnetic order is undecided, since the lowest states are too close to rank with confidence.", "The gap depends on the order: in r²SCAN and on the same k-points, another state, with opposed spins and no net moment, has a gap that is 0.09 eV wider.", "Spin–orbit coupling takes the ground state's largest spin moment from 0.53 to 0.09 μB.", "The two runs' gaps are 0.73 eV with the coupling and 0.49 eV without it, and the gap that is given adds that change to the ground state's own.", "With spin–orbit coupling, Ir's spin density can point many ways within each atom, and r²SCAN has no unique form for that. The run with it takes the locally collinear form, which follows the spin's direction at each point. The gap and Ir's spin can depend strongly on that choice, and on the code. The projected form, which is the DFT code's default and takes only the spin along one axis, tends to give narrower gaps, and the multicollinear form wider ones. None is known to be the most accurate."]}, "run_times": {"this_property": ["HSE06 single point with band energies (8 atoms, 4×4×4 k-mesh, bands at 1 k-point, spin-polarised): 18 s on 16 vCPUs (AMD EPYC)."]}}